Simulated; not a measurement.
{"formula": "YScMg2", "space_group": "P4/mmm", "property": "orbital make-up of the electronic states", "method": {"name": "r²SCAN, with Löwdin's projections of the states", "program": "our DFT code", "known_error": "In our tests on 61 crystals, our DFT code and VASP agreed within 0.05 eV on a centre and 1 point on a share nine times in ten, but another choice of orbitals often changes a share by 10 to 60% of itself, and typically moves a centre by 0.1 eV, or by 0.3 for an early metal's d and 0.7 for a metal's p."}, "notes": ["Our DFT code projects the states on free atoms' orbitals, made orthogonal by Löwdin's method, and our own script averages over energy, so counts and shares are approximate.", "A shell's centre is the mean energy of the middle 80% of its filled states, over all its element's atoms, and its marks are the means around their 10% and 90% points. Its count includes its share of the bonds, so a formally empty shell has one too.", "Energies are from the Fermi level, and states are counted down to −17 eV. A shell may have gaps between its marks, so its centre is a mean and needn't be a level. Weight in a distant band can pull a mark far out, and the centre too.", "Densities of states are of both spins, and are converged to about 5%, except beside narrow peaks and in dips. Those at the Fermi level are averaged over about 0.1 eV, so beside a steep edge they take in its tail.", "The rest of the states lies in shells that aren't named, such as most elements' outer s, or in no orbital, as between the atoms. Most metals' empty p shells aren't projected on, so their neighbours' counts and shares take in part of that weight.", "The d shells of Y and Sc are wide enough to take in part of the neighbours' states, so their weight in the filled states and at the Fermi level can be too high."], "caution": "The crystal's structure or ground state is in some doubt; see the notes after the results.", "values": {"filled_shells": {"Y 4d": {"electrons_per_atom": 2.5, "centre_eV": -1.07, "lower_mark_eV": -2.7, "upper_mark_eV": -0.1}, "Sc 3d": {"electrons_per_atom": 2.0, "centre_eV": -0.86, "lower_mark_eV": -2.5, "upper_mark_eV": -0.1}}, "states_at_the_fermi_level_per_eV_per_atom": 0.99, "mean_states_per_eV_per_atom_in_ranges_from_the_fermi_level": {"−1.5 to 0 eV": 0.84, "−0.3 to 0 eV": 1.23, "0 to 0.3 eV": 0.88, "0 to 1.5 eV": 0.87}, "shares_at_the_fermi_level_percent": {"Y 4d": 38, "Sc 3d": 38, "the rest": 24}, "states_at_the_fermi_level_per_eV_per_atom_of_its_element": {"Y 4d": 1.51, "Sc 3d": 1.5}}, "structure": {"cell": {"a": 3.7, "c": 7.458}, "sites": [["Y", "1a", 0, 0, 0], ["Sc", "1b", 0, 0, 0.5], ["Mg", "2h", 0.5, 0.5, 0.2699]], "relaxed_in": "r²SCAN", "starting_structure": "a calculated one from the Alexandria database"}, "ground_state": {"method": "r²SCAN", "program": "our DFT code", "energy_above_hull_meV_per_atom": 12, "magnetic_order": "ferromagnetic", "kind_of_order_is_decided_in_this_method": false}, "notes_on_the_results": {"notes": ["Within 1.5 eV of the Fermi level the density of states, per eV and atom and averaged over about 0.1 eV, is highest (1.53) at the upper end of that range. Within 1.5 eV of the Fermi level it is lowest (0.41) at the lower end of that range.", "The remaining notes are on the crystal's structure and ground state.", "The magnetic order is undecided, since the lowest states are too close to rank with confidence. DFT often gives a metal weak moments that the real one lacks, so this one's may not be real."]}, "run_times": {"this_property": ["Our DFT code, r²SCAN single point with density of states (4 atoms, 500 k-points, 2,916-point k-mesh for the density of states, spin-polarised): 23 s on 16 vCPUs (AMD EPYC)."]}}